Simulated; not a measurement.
{"formula": "Y2NiTiO6", "space_group": "P2_1/c", "property": "effective masses", "method": {"name": "r²SCAN+U without spin–orbit coupling or phonons, as the bare bands' conductivity masses, averaged over each edge's carriers at 300 K", "program": "The DFT code and BoltzTraP2 26.3.1"}, "notes": ["A carrier's mass is the harmonic mean over directions.", "The distance to the next band is the least at one k-point, among the states within 0.1 eV of the edge.", "The moments are held in their order, which a real crystal may have lost at 300 K. Another order, even of nearly the same energy, can halve or double a heavy mass.", "These masses can depend strongly on the U, and with the same U two codes differed by a quarter in one of our tests. Real carriers in such a crystal may hop as small polarons, which are left out.", "The remaining notes are on the crystal's structure and ground state.", "In our tests on oxides of divalent Mn or Ni, the gap in r²SCAN with a U was mostly too narrow, by up to 1.8 eV.", "r²SCAN+U can choose the wrong magnetic order, or give one to a crystal that really has none."], "caution": "Some of these results are doubtful; see the notes after them.", "structure": {"cell": {"a": 5.277, "b": 5.607, "c": 9.194, "beta": 124.26}, "sites": [["Y", "4e", 0.2286, 0.0702, 0.7481], ["Ni", "2a", 0, 0, 0], ["Ti", "2d", 0.5, 0, 0.5], ["O", "4e", 0.1441, 0.1868, 0.4451], ["O", "4e", 0.256, 0.7047, 0.4388], ["O", "4e", 0.3707, 0.0422, 0.2562]], "relaxed_in": "r²SCAN+U (U = 2.4 eV on Ni and 1.4 eV on Ti)", "starting_structure": "a calculated one from the Alexandria database"}, "values": {"electron_mass_mₑ": 4.0, "electron_masses_by_direction_mₑ": {"along b": 2.4, "at 23° from the normal to the bc plane": 3.5, "at 3° from [10−1]": 24}, "electron_density_of_states_mass_mₑ": 5.0, "effective_density_of_conduction_states_at_300_K_per_cm3": 2.8e+20, "distance_to_the_next_conduction_band_of_its_spin_eV": 0.04, "hole_mass_mₑ": 11, "hole_masses_by_direction_mₑ": {"at 25° from the normal to the bc plane": 6.5, "along b": 12, "at 5° from [10−1]": 34}, "hole_density_of_states_mass_mₑ": 12, "effective_density_of_valence_states_at_300_K_per_cm3": 1.1e+21, "distance_to_the_next_valence_band_of_its_spin_eV": 0.0}, "ground_state": {"method": "r²SCAN+U", "program": "dft", "energy_above_hull_meV_per_atom": 0, "magnetic_order": "antiferromagnetic"}, "notes_on_the_results": {"notes": ["The magnetic cell is twice as large as the crystal's primitive cell. That folds the bands, so the next band can be the same one, brought from another wavevector."], "on_the_method": {"known_error": "We have no test on magnets or on bands as narrow as its electrons' and holes', whose masses depend strongly on the functional and the U, and whose real carriers often hop as small polarons."}}, "run_times": {"this_property": ["r²SCAN+U single point with band energies, 9 runs (40 atoms, 96 k-points, spin-polarised): from 1.8 min (bands at 39 k-points) to 4.7 min (bands at 160 k-points) on 16 vCPUs (Intel Xeon), summing to 29 min.", "BoltzTraP2, band interpolation and Boltzmann transport (40 atoms, 36 bands, 530 irreducible k-points): 9 s on 4 vCPUs (AMD EPYC).", "Together these used 7.7 vCPU-hours."]}}